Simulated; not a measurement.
{"series": "Monolayers with Se as an adatom", "what_changes": "the host", "about": "These values are gathered from the members' own records, and the series may have further members that aren't given here. A pair of members is compared in the methods that have both. The methods disagree on it if two put it in opposite orders, each by more than any stated margin, and it's otherwise too close to tell if one is within that margin. Signs are counted likewise. A percentage is null where the mean size is within the margin. Agreement between methods doesn't show that they're right.", "quantities": [{"quantity": "the neutral defect's formation energy, with every element from its own phase, in eV", "methods_and_checks": ["Plane-wave DFT, of single defects or pairs in free-standing monolayers, in cells of 72 to 252 sites at Γ, with no spin–orbit coupling. Each charge's lowest shape and spin was searched for, and charged cells are corrected to a lone defect. HSE06, r²SCAN+rVV10 and rev-vdW-DF2 are relaxed on their own lattices. The screened hybrid, whose exact exchange follows the sheet's screening, is a single point on HSE06's structure. X_Y is X on a site of Y, v a vacancy, ad an adatom and i an interstitial. The levels missed their lab check, by about 15% of the gap against 12 that were measured on substrates, and ordered those no better than chance. HSE06's type of doping was right in 24 of 26 cases. No formation energy was checked against a measurement."], "members": [{"member": "Se_ad in MoS₂", "HSE06": 1.24, "r²SCAN+rVV10": 1.18, "rev-vdW-DF2": 1.18}, {"member": "Se_ad in WS₂", "HSE06": 1.38, "r²SCAN+rVV10": 1.34, "rev-vdW-DF2": 1.34}, {"member": "Se_ad in WSe₂", "HSE06": 1.43, "r²SCAN+rVV10": 1.44, "rev-vdW-DF2": 1.43}, {"member": "Se_ad in MoSe₂", "HSE06": 1.31, "r²SCAN+rVV10": 1.31, "rev-vdW-DF2": 1.31}, {"member": "Se_ad in MoTe₂", "HSE06": 0.92, "r²SCAN+rVV10": 0.93, "rev-vdW-DF2": 0.97}, {"member": "Se_ad in h-BN", "HSE06": 2.15, "r²SCAN+rVV10": 2.23, "rev-vdW-DF2": 2.17}, {"member": "Se_ad in InSe", "HSE06": 1.21, "r²SCAN+rVV10": 1.38, "rev-vdW-DF2": 1.24}, {"member": "Se_ad in phosphorene", "HSE06": 0.28, "r²SCAN+rVV10": 0.29, "rev-vdW-DF2": 0.35}, {"member": "Se_ad in HfS₂", "note": "In HSE06 the neutral adatom has moved one of the sheet's atoms 1.3 Å off its site, so this isn't a plain adatom's value.", "HSE06": 1.14, "r²SCAN+rVV10": 1.28, "rev-vdW-DF2": 1.14}, {"member": "Se_ad in ZrS₂", "note": "In HSE06 the neutral adatom has moved one of the sheet's atoms 1.3 Å off its site, so this isn't a plain adatom's value.", "HSE06": 0.88, "r²SCAN+rVV10": 0.98, "rev-vdW-DF2": 0.89}, {"member": "Se_ad in HfSe₂", "note": "The defect overlaps its images, so this value depends on the cell's size. In r²SCAN+rVV10 it moves by +0.14 eV from Γ to the zone's boundary.", "HSE06": 0.91, "r²SCAN+rVV10": 1.04, "rev-vdW-DF2": 0.88}, {"member": "Se_ad in ZrSe₂", "note": "The defect overlaps its images, so this value depends on the cell's size. In r²SCAN+rVV10 it moves by +0.13 eV from Γ to the zone's boundary.", "HSE06": 0.68, "r²SCAN+rVV10": 0.77, "rev-vdW-DF2": 0.64}, {"member": "Se_ad in PtSe₂", "note": "The defect overlaps its images, so this value depends on the cell's size. In r²SCAN+rVV10 it moves by +0.21 eV from Γ to the zone's boundary.", "HSE06": 0.72, "r²SCAN+rVV10": 0.73, "rev-vdW-DF2": 0.64}, {"member": "Se_ad in PtS₂", "HSE06": 0.91, "r²SCAN+rVV10": 0.81, "rev-vdW-DF2": 0.82}, {"member": "Se_ad in SnS₂", "note": "At the charge 0, r²SCAN+rVV10 has another shape or spin than HSE06, and rev-vdW-DF2 starts from that.", "HSE06": 1.09, "r²SCAN+rVV10": 1.16, "rev-vdW-DF2": 1.0}, {"member": "Se_ad in SnSe₂", "HSE06": 0.83, "r²SCAN+rVV10": 0.9, "rev-vdW-DF2": 0.67}, {"member": "Se_ad in PdSe₂", "note": "The defect bends or strains the whole cell, so its energies depend on the cell's size, and a substrate would change them.", "HSE06": 0.74, "r²SCAN+rVV10": 0.7, "rev-vdW-DF2": 0.67}, {"member": "Se_ad in GaSe", "note": "At the charge 0 the same atoms were 0.9 eV lower as another defect, in HSE06, which isn't counted.", "HSE06": 1.51, "r²SCAN+rVV10": 1.58, "rev-vdW-DF2": 1.51}, {"member": "Se_ad in GaS", "note": "At the charge 0 the same atoms were 1.2 eV lower as another defect, in HSE06, which isn't counted.", "HSE06": 1.55, "r²SCAN+rVV10": 1.59, "rev-vdW-DF2": 1.53}, {"member": "Se_ad in GaTe", "note": "At the charge 0, r²SCAN+rVV10 has another shape or spin than HSE06, and rev-vdW-DF2 starts from that.", "HSE06": 1.05, "r²SCAN+rVV10": 1.17, "rev-vdW-DF2": 1.15}, {"member": "Se_ad in SnSe", "HSE06": 0.38, "r²SCAN+rVV10": 0.39, "rev-vdW-DF2": 0.69}, {"member": "Se_ad in GeSe", "HSE06": 0.2, "r²SCAN+rVV10": 0.22, "rev-vdW-DF2": 0.62}, {"member": "Se_ad in MoSSe on the S face", "HSE06": 1.22, "r²SCAN+rVV10": 1.17, "rev-vdW-DF2": 1.17}, {"member": "Se_ad in MoSSe on the Se face", "HSE06": 1.34, "r²SCAN+rVV10": 1.33, "rev-vdW-DF2": 1.34}, {"member": "Se_ad in WSSe on the S face", "HSE06": 1.37, "r²SCAN+rVV10": 1.33, "rev-vdW-DF2": 1.32}, {"member": "Se_ad in WSSe on the Se face", "HSE06": 1.46, "r²SCAN+rVV10": 1.46, "rev-vdW-DF2": 1.46}], "agreement": {"margin": 0.1, "all methods": {"on_each_member's_sign": {"agree": 26, "disagree": 0}, "on_each_pair's_order": {"agree": 251, "disagree": 0, "too_close_to_tell": 74}}, "r²SCAN+rVV10 against HSE06": {"on_each_member's_sign": {"agree": 26, "disagree": 0}, "on_each_pair's_order": {"agree": 265, "disagree": 0, "too_close_to_tell": 60}, "mean_difference": 0.0312, "mean_absolute_difference_as_percent_of_the_mean_size": 5.3, "mean_absolute_difference_in_changes_between_members_as_percent_of_their_mean_size": 16.2}, "rev-vdW-DF2 against HSE06": {"on_each_member's_sign": {"agree": 26, "disagree": 0}, "on_each_pair's_order": {"agree": 261, "disagree": 0, "too_close_to_tell": 64}, "mean_difference": 0.00885, "mean_absolute_difference_as_percent_of_the_mean_size": 6.4, "mean_absolute_difference_in_changes_between_members_as_percent_of_their_mean_size": 23.0}}}, {"quantity": "the (+1/0) level, in eV above the middle of each method's own gap", "methods_and_checks": ["Plane-wave DFT, of single defects or pairs in free-standing monolayers, in cells of 72 to 252 sites at Γ, with no spin–orbit coupling. Each charge's lowest shape and spin was searched for, and charged cells are corrected to a lone defect. HSE06, r²SCAN+rVV10 and rev-vdW-DF2 are relaxed on their own lattices. The screened hybrid, whose exact exchange follows the sheet's screening, is a single point on HSE06's structure. X_Y is X on a site of Y, v a vacancy, ad an adatom and i an interstitial. The levels missed their lab check, by about 15% of the gap against 12 that were measured on substrates, and ordered those no better than chance. HSE06's type of doping was right in 24 of 26 cases. No formation energy was checked against a measurement."], "members": [{"member": "Se_ad in MoS₂", "note": "HSE06's gap is 2.22 eV.", "HSE06": -1.32, "screened hybrid": -1.29, "r²SCAN+rVV10": -1.19, "rev-vdW-DF2": -1.14}, {"member": "Se_ad in WS₂", "note": "HSE06's gap is 2.36 eV. The defect overlaps its images, so this value depends on the cell's size.", "HSE06": -1.45, "screened hybrid": -1.4}, {"member": "Se_ad in WSe₂", "note": "No such level was found in or near the gap."}, {"member": "Se_ad in MoSe₂", "note": "No such level was found in or near the gap."}, {"member": "Se_ad in MoTe₂", "note": "No such level was found in or near the gap."}, {"member": "Se_ad in h-BN", "note": "HSE06's gap is 5.67 eV.", "HSE06": -2.92, "screened hybrid": -2.74}, {"member": "Se_ad in InSe", "note": "HSE06's gap is 2.27 eV.", "HSE06": -1.01, "screened hybrid": -1.05, "r²SCAN+rVV10": -1.04, "rev-vdW-DF2": -0.91}, {"member": "Se_ad in phosphorene", "note": "No such level was found in or near the gap."}, {"member": "Se_ad in HfS₂", "note": "HSE06's gap is 2.18 eV. In HSE06 the neutral adatom has moved one of the sheet's atoms 1.3 Å off its site, so this level may join two forms.", "HSE06": -0.6, "screened hybrid": -0.6, "r²SCAN+rVV10": -0.62, "rev-vdW-DF2": -0.73}, {"member": "Se_ad in ZrS₂", "note": "HSE06's gap is 2.05 eV. In HSE06 the neutral adatom has moved one of the sheet's atoms 1.3 Å off its site, so this level may join two forms. In HSE06 the charge +1 is never the lowest (negative U).", "HSE06": -0.62, "screened hybrid": -0.62, "r²SCAN+rVV10": -0.66, "rev-vdW-DF2": -0.76}, {"member": "Se_ad in HfSe₂", "note": "HSE06's gap is 1.36 eV. At the charge +1 the carrier is lower when spread over the cell in HSE06 and r²SCAN+rVV10, where a higher state that holds it is counted. In HSE06 the charge +1 is never the lowest (negative U).", "HSE06": -1.05, "screened hybrid": -1.04, "r²SCAN+rVV10": -0.99}, {"member": "Se_ad in ZrSe₂", "note": "HSE06's gap is 1.21 eV. In HSE06 the perfect sheet's own level for trapped holes is deeper than this one or within 0.2 eV of it, so in this step the defect holds them little better, if at all. At the charge +1 the carrier is lower when spread over the cell in HSE06 and r²SCAN+rVV10, where a higher state that holds it is counted. In HSE06 the charge +1 is never the lowest (negative U).", "HSE06": -0.91, "screened hybrid": -0.89, "r²SCAN+rVV10": -0.86}, {"member": "Se_ad in PtSe₂", "note": "HSE06's gap is 1.98 eV. The defect overlaps its images, so this value depends on the cell's size. In r²SCAN+rVV10 it moves by +0.16 eV from Γ to the zone's boundary. At the charge +1, r²SCAN+rVV10 has another shape or spin than HSE06, and rev-vdW-DF2 starts from that. At the charge +1 the carrier is lower when spread over the cell in r²SCAN+rVV10, where a higher state that holds it is counted.", "HSE06": -1.2, "screened hybrid": -1.11, "r²SCAN+rVV10": -1.25, "rev-vdW-DF2": -1.21}, {"member": "Se_ad in PtS₂", "note": "HSE06's gap is 2.69 eV.", "HSE06": -1.1, "screened hybrid": -1.14, "r²SCAN+rVV10": -1.14, "rev-vdW-DF2": -1.06}, {"member": "Se_ad in SnS₂", "note": "HSE06's gap is 2.52 eV. At the charge 0, r²SCAN+rVV10 has another shape or spin than HSE06, and rev-vdW-DF2 starts from that.", "HSE06": -0.33, "screened hybrid": -0.35, "r²SCAN+rVV10": -0.41, "rev-vdW-DF2": -0.45}, {"member": "Se_ad in SnSe₂", "note": "HSE06's gap is 1.52 eV. In HSE06 the charge +1 is never the lowest (negative U).", "HSE06": -0.37, "screened hybrid": -0.43, "r²SCAN+rVV10": -0.42, "rev-vdW-DF2": -0.25}, {"member": "Se_ad in PdSe₂", "note": "HSE06's gap is 2.21 eV. At the charge +1, r²SCAN+rVV10 has another shape or spin than HSE06, and rev-vdW-DF2 starts from that. At the charge +1 the carrier is lower when spread over the cell in r²SCAN+rVV10, where a higher state that holds it is counted.", "HSE06": -1.44, "screened hybrid": -1.37, "r²SCAN+rVV10": -1.44, "rev-vdW-DF2": -1.42}, {"member": "Se_ad in GaSe", "note": "HSE06's gap is 2.85 eV. At the charge +1, r²SCAN+rVV10 has another shape or spin than HSE06, and rev-vdW-DF2 starts from that. At the charge 0 the same atoms were 0.9 eV lower as another defect, in HSE06, which isn't counted.", "HSE06": -1.12, "screened hybrid": -1.21, "r²SCAN+rVV10": -1.31, "rev-vdW-DF2": -0.99}, {"member": "Se_ad in GaS", "note": "HSE06's gap is 3.24 eV. At the charge 0 the same atoms were 1.2 eV lower as another defect, in HSE06, which isn't counted.", "HSE06": -1.24, "screened hybrid": -1.26, "r²SCAN+rVV10": -1.34, "rev-vdW-DF2": -1.21}, {"member": "Se_ad in GaTe", "note": "HSE06's gap is 2.17 eV. In HSE06 and the screened hybrid the perfect sheet's own level for trapped holes is deeper than this one or within 0.2 eV of it, so in this step the defect holds them little better, if at all. At the charge 0, r²SCAN+rVV10 has another shape or spin than HSE06, and rev-vdW-DF2 starts from that.", "HSE06": -1.28, "screened hybrid": -1.28}, {"member": "Se_ad in SnSe", "note": "HSE06's gap is 1.60 eV. At the charge +1 the carrier is lower when spread over the cell in HSE06 and r²SCAN+rVV10, where a higher state that holds it is counted. In HSE06 the charge +1 is never the lowest (negative U).", "HSE06": -0.98, "screened hybrid": -1.05, "r²SCAN+rVV10": -1.04}, {"member": "Se_ad in GeSe", "note": "HSE06's gap is 1.91 eV. The defect overlaps its images, so this value depends on the cell's size.", "HSE06": -1.18, "screened hybrid": -1.26}, {"member": "Se_ad in MoSSe on the S face", "note": "HSE06's gap is 2.10 eV.", "HSE06": -1.16, "screened hybrid": -1.16, "r²SCAN+rVV10": -1.08, "rev-vdW-DF2": -1.05}, {"member": "Se_ad in MoSSe on the Se face", "note": "No such level was found in or near the gap."}, {"member": "Se_ad in WSSe on the S face", "note": "HSE06's gap is 2.24 eV.", "HSE06": -1.36, "screened hybrid": -1.31, "r²SCAN+rVV10": -1.2, "rev-vdW-DF2": -1.15}, {"member": "Se_ad in WSSe on the Se face", "note": "No such level was found in or near the gap."}], "agreement": {"margin": 0.1, "all methods": {"on_each_member's_sign": {"agree": 20, "disagree": 0}, "on_each_pair's_order": {"agree": 133, "disagree": 3, "too_close_to_tell": 54}}, "screened hybrid against HSE06": {"on_each_member's_sign": {"agree": 20, "disagree": 0}, "on_each_pair's_order": {"agree": 144, "disagree": 0, "too_close_to_tell": 46}, "mean_difference": 0.004, "mean_absolute_difference_as_percent_of_the_mean_size": 4.1, "mean_absolute_difference_in_changes_between_members_as_percent_of_their_mean_size": 13.6}, "r²SCAN+rVV10 against HSE06": {"on_each_member's_sign": {"agree": 16, "disagree": 0}, "on_each_pair's_order": {"agree": 86, "disagree": 3, "too_close_to_tell": 31}, "mean_difference": -0.0112, "mean_absolute_difference_as_percent_of_the_mean_size": 7.2, "mean_absolute_difference_in_changes_between_members_as_percent_of_their_mean_size": 26.1}, "rev-vdW-DF2 against HSE06": {"on_each_member's_sign": {"agree": 13, "disagree": 0}, "on_each_pair's_order": {"agree": 56, "disagree": 0, "too_close_to_tell": 22}, "mean_difference": 0.0415, "mean_absolute_difference_as_percent_of_the_mean_size": 10.4, "mean_absolute_difference_in_changes_between_members_as_percent_of_their_mean_size": 31.5}}}, {"quantity": "the (0/-1) level, in eV above the middle of each method's own gap", "methods_and_checks": ["Plane-wave DFT, of single defects or pairs in free-standing monolayers, in cells of 72 to 252 sites at Γ, with no spin–orbit coupling. Each charge's lowest shape and spin was searched for, and charged cells are corrected to a lone defect. HSE06, r²SCAN+rVV10 and rev-vdW-DF2 are relaxed on their own lattices. The screened hybrid, whose exact exchange follows the sheet's screening, is a single point on HSE06's structure. X_Y is X on a site of Y, v a vacancy, ad an adatom and i an interstitial. The levels missed their lab check, by about 15% of the gap against 12 that were measured on substrates, and ordered those no better than chance. HSE06's type of doping was right in 24 of 26 cases. No formation energy was checked against a measurement."], "members": [{"member": "Se_ad in MoS₂", "note": "No such level was found in or near the gap."}, {"member": "Se_ad in WS₂", "note": "HSE06's gap is 2.36 eV.", "HSE06": 1.52, "screened hybrid": 1.46, "r²SCAN+rVV10": 1.38, "rev-vdW-DF2": 1.24}, {"member": "Se_ad in WSe₂", "note": "HSE06's gap is 2.08 eV.", "HSE06": 1.22, "screened hybrid": 1.16, "r²SCAN+rVV10": 1.11, "rev-vdW-DF2": 0.97}, {"member": "Se_ad in MoSe₂", "note": "HSE06's gap is 1.98 eV. In HSE06 and the screened hybrid the perfect sheet's own level for trapped electrons is deeper than this one or within 0.2 eV of it, so in this step the defect holds them little better, if at all. At the charge -1 the carrier is lower when spread over the cell in r²SCAN+rVV10, where a higher state that holds it is counted.", "HSE06": 1.25, "screened hybrid": 1.18, "r²SCAN+rVV10": 1.13, "rev-vdW-DF2": 0.99}, {"member": "Se_ad in MoTe₂", "note": "HSE06's gap is 1.57 eV. In HSE06 and the screened hybrid the perfect sheet's own level for trapped electrons is deeper than this one or within 0.2 eV of it, so in this step the defect holds them little better, if at all.", "HSE06": 0.72, "screened hybrid": 0.81, "r²SCAN+rVV10": 0.78}, {"member": "Se_ad in h-BN", "note": "HSE06's gap is 5.67 eV.", "HSE06": 0.9, "screened hybrid": 1.02, "r²SCAN+rVV10": 0.54, "rev-vdW-DF2": 0.81}, {"member": "Se_ad in InSe", "note": "HSE06's gap is 2.27 eV. At the charge -1 the carrier is lower when spread over the cell in HSE06, where a higher state that holds it is counted.", "HSE06": 1.54, "screened hybrid": 1.56, "r²SCAN+rVV10": 1.34}, {"member": "Se_ad in phosphorene", "note": "No such level was found in or near the gap."}, {"member": "Se_ad in HfS₂", "note": "HSE06's gap is 2.18 eV. In HSE06 the neutral adatom has moved one of the sheet's atoms 1.3 Å off its site, so this isn't a plain adatom's value. At the charge -1, r²SCAN+rVV10 has another shape or spin than HSE06, and rev-vdW-DF2 starts from that. At the charge -1 the carrier is lower when spread over the cell in r²SCAN+rVV10, where a higher state that holds it is counted. In HSE06 the charge -1 is never the lowest (negative U).", "HSE06": 1.19, "screened hybrid": 1.2, "r²SCAN+rVV10": 1.43, "rev-vdW-DF2": 1.26}, {"member": "Se_ad in ZrS₂", "note": "HSE06's gap is 2.05 eV. In HSE06 the neutral adatom has moved one of the sheet's atoms 1.3 Å off its site, so this isn't a plain adatom's value. At the charge -1, r²SCAN+rVV10 has another shape or spin than HSE06, and rev-vdW-DF2 starts from that. At the charge -1 the carrier is lower when spread over the cell in r²SCAN+rVV10, where a higher state that holds it is counted. In HSE06 the charge -1 is never the lowest (negative U).", "HSE06": 1.08, "screened hybrid": 1.04, "r²SCAN+rVV10": 1.25, "rev-vdW-DF2": 1.08}, {"member": "Se_ad in HfSe₂", "note": "HSE06's gap is 1.36 eV. At the charge -1 the carrier is lower when spread over the cell in HSE06 and r²SCAN+rVV10, where a higher state that holds it is counted. In HSE06 the charge -1 is never the lowest (negative U).", "HSE06": 1.15, "screened hybrid": 1.04, "r²SCAN+rVV10": 0.97}, {"member": "Se_ad in ZrSe₂", "note": "HSE06's gap is 1.21 eV. In HSE06 the charge -1 is never the lowest (negative U).", "HSE06": 0.68, "screened hybrid": 0.66}, {"member": "Se_ad in PtSe₂", "note": "HSE06's gap is 1.98 eV. The defect overlaps its images, so this value depends on the cell's size. In r²SCAN+rVV10 it moves by -0.14 eV from Γ to the zone's boundary.", "HSE06": 1.19, "screened hybrid": 1.18, "r²SCAN+rVV10": 1.14, "rev-vdW-DF2": 1.13}, {"member": "Se_ad in PtS₂", "note": "HSE06's gap is 2.69 eV. In HSE06 and the screened hybrid the perfect sheet's own level for trapped electrons is deeper than this one or within 0.2 eV of it, so in this step the defect holds them little better, if at all.", "HSE06": 1.49, "screened hybrid": 1.41, "r²SCAN+rVV10": 1.33, "rev-vdW-DF2": 1.23}, {"member": "Se_ad in SnS₂", "note": "No such level was found in or near the gap."}, {"member": "Se_ad in SnSe₂", "note": "No such level was found in or near the gap."}, {"member": "Se_ad in PdSe₂", "note": "HSE06's gap is 2.21 eV.", "HSE06": 1.2, "screened hybrid": 1.09, "r²SCAN+rVV10": 1.0, "rev-vdW-DF2": 0.97}, {"member": "Se_ad in GaSe", "note": "HSE06's gap is 2.85 eV. At the charge 0 the same atoms were 0.9 eV lower as another defect, in HSE06, which isn't counted.", "HSE06": 1.3, "screened hybrid": 1.31, "r²SCAN+rVV10": 1.3, "rev-vdW-DF2": 1.34}, {"member": "Se_ad in GaS", "note": "HSE06's gap is 3.24 eV. At the charge 0 the same atoms were 1.2 eV lower as another defect, in HSE06, which isn't counted.", "HSE06": 1.37, "screened hybrid": 1.4, "r²SCAN+rVV10": 1.44, "rev-vdW-DF2": 1.34}, {"member": "Se_ad in GaTe", "note": "HSE06's gap is 2.17 eV. At the charge 0, r²SCAN+rVV10 has another shape or spin than HSE06, and rev-vdW-DF2 starts from that. In HSE06 the charge -1 is never the lowest (negative U).", "HSE06": 1.33, "screened hybrid": 1.3, "r²SCAN+rVV10": 1.16, "rev-vdW-DF2": 1.05}, {"member": "Se_ad in SnSe", "note": "HSE06's gap is 1.60 eV. In rev-vdW-DF2 a carrier spreads over the cell, unlike in HSE06. In HSE06 the charge -1 is never the lowest (negative U).", "HSE06": 0.33, "screened hybrid": 0.32, "r²SCAN+rVV10": 0.25, "rev-vdW-DF2": 0.04}, {"member": "Se_ad in GeSe", "note": "HSE06's gap is 1.91 eV. In rev-vdW-DF2 a carrier spreads over the cell, unlike in HSE06. In HSE06 the charge -1 is never the lowest (negative U).", "HSE06": 0.68, "screened hybrid": 0.65, "r²SCAN+rVV10": 0.63, "rev-vdW-DF2": 0.19}, {"member": "Se_ad in MoSSe on the S face", "note": "No such level was found in or near the gap."}, {"member": "Se_ad in MoSSe on the Se face", "note": "HSE06's gap is 2.10 eV. At the charge -1, r²SCAN+rVV10 has another shape or spin than HSE06, and rev-vdW-DF2 starts from that.", "HSE06": 1.27, "screened hybrid": 1.21, "r²SCAN+rVV10": 1.13, "rev-vdW-DF2": 0.99}, {"member": "Se_ad in WSSe on the S face", "note": "HSE06's gap is 2.24 eV.", "HSE06": 1.42, "screened hybrid": 1.36, "r²SCAN+rVV10": 1.29, "rev-vdW-DF2": 1.15}, {"member": "Se_ad in WSSe on the Se face", "note": "HSE06's gap is 2.24 eV.", "HSE06": 1.19, "screened hybrid": 1.14, "r²SCAN+rVV10": 1.11, "rev-vdW-DF2": 0.95}], "agreement": {"margin": 0.1, "all methods": {"on_each_member's_sign": {"agree": 20, "disagree": 0, "too_close_to_tell": 1}, "on_each_pair's_order": {"agree": 125, "disagree": 13, "too_close_to_tell": 72}}, "screened hybrid against HSE06": {"on_each_member's_sign": {"agree": 21, "disagree": 0}, "on_each_pair's_order": {"agree": 152, "disagree": 0, "too_close_to_tell": 58}, "mean_difference": -0.0248, "mean_absolute_difference_as_percent_of_the_mean_size": 4.5, "mean_absolute_difference_in_changes_between_members_as_percent_of_their_mean_size": 18.8}, "r²SCAN+rVV10 against HSE06": {"on_each_member's_sign": {"agree": 20, "disagree": 0}, "on_each_pair's_order": {"agree": 113, "disagree": 11, "too_close_to_tell": 66}, "mean_difference": -0.0815, "mean_absolute_difference_as_percent_of_the_mean_size": 11.6, "mean_absolute_difference_in_changes_between_members_as_percent_of_their_mean_size": 46.6}, "rev-vdW-DF2 against HSE06": {"on_each_member's_sign": {"agree": 16, "disagree": 0, "too_close_to_tell": 1}, "on_each_pair's_order": {"agree": 75, "disagree": 8, "too_close_to_tell": 53}, "mean_difference": -0.188, "mean_absolute_difference_as_percent_of_the_mean_size": 17.2, "mean_absolute_difference_in_changes_between_members_as_percent_of_their_mean_size": 53.8}}}]}